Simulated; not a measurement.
{"material": "amorphous Zn₅₅Al₂₆In₁₃Si₆ oxide", "family": "amorphous oxide semiconductors", "design": {"base": "Zn", "second": "Si", "second_percent": 6, "third": "In", "third_percent": 13, "fourth": "Al", "fourth_percent": 26}, "nominal_atomic_percent": {"Al": 11.53, "In": 5.76, "O": 55.65, "Si": 2.66, "Zn": 24.39}, "method": "One cell of this glass, which learned potentials quenched from the melt and DFT then relaxed. One cell's values scatter about the glass's. Springs kept the hot anions from pairing. So fast a quench leaves more disorder than a real glass has, and the composition may really crystallise or unmix. VASP then calculated the cells in r²SCAN+rVV10 at one k-point, without spin. A cell counts as relaxed if no force is over 0.15 eV/Å. A learned potential proposes how the ions follow a strain or a field, and directions in which it slides are pinned. That can leave one cell's modulus a fifth too high. The moduli are Voigt's averages, an upper bound. Neighbours are counted within 1.32 times the cation's usual distance to its three nearest anions, and their means are over the cations. The mean bond length averages each kind of bond's median. The formation energy is from the elements' crystals and molecules, whose runs had their own cutoff and k-meshes, with no correction. The electrons' responses are plain r²SCAN's. The spectrum is of independent electrons on a finer mesh, with the empty bands raised by HSE06's shift. Tauc's line is fitted where α is 30,000 to 200,000 per cm, and no gap is given where it ends well below the cells' lowest transitions. The index is at 633 nm, from ε∞ in a finite field, with that spectrum's dispersion.", "check_against_measurements": {"summary": "Against measurements on dense films and bulk glasses of oxides and oxynitrides, this method's mean error, and its root-mean-square error in a change, were: density 1% low and 5% (45 cases); Young's modulus 18% low and 21% (29 cases); index 1% high and 3% (34 cases); dielectric constant κ 3% low and 37% (76 cases); Tauc gap 13% low and 23% (31 cases, and 1 with no value). Over amorphous materials of all sorts, they were 1% high and 2% for 50 bond lengths, and 1% high and 13% for 53 coordination numbers. No formation energy or thermal conductivity was compared.", "properties": {"density": {"bar": "met", "least_change_taken_as_resolved": "12%"}, "Young's modulus": {"bar": "missed, with an error in a change of 21% (23% among films), against a bar of 11% and 64% for predicting no change", "least_change_taken_as_resolved": "26%"}, "refractive index": {"bar": "missed, with an error in a change of 4.1% among films, against a bar of 3.5% and 19% for predicting no change", "least_change_taken_as_resolved": "7%"}, "dielectric constant κ": {"bar": "missed, with an error in a change of 37% (45% among films), against a bar of 15% and 90% for predicting no change", "least_change_taken_as_resolved": "57%"}, "mean bond length": {"bar": "missed, with an error in a change of 2.7% among films, against a bar of 2% and 22% for predicting no change", "least_change_taken_as_resolved": "4%"}, "mean coordination number": {"bar": "missed, with an error in a change of 13% (15% among films), against a bar of 10% and 69% for predicting no change", "least_change_taken_as_resolved": "17%"}}}, "atoms_in_the_cell": {"Al": 12, "In": 6, "O": 58, "Si": 3, "Zn": 25}, "density_g_per_cm3": 4.697, "youngs_modulus_gpa": 90.817, "mean_coordination": 4.478, "mean_bond_length_angstrom": 1.939, "formation_energy_ev_per_atom": -2.158, "bulk_modulus_gpa": 89.541, "shear_modulus_gpa": 34.117, "failures": [], "structure_from_the_learned_potential": {"cubic_cell_side_angstrom": 10.932, "positions_angstrom": {"Al": [[7.658, 8.694, 6.527], [1.273, 3.329, 1.222], [9.6, 5.699, 7.446], [5.138, 3.951, 7.178], [1.948, 0.514, 8.118], [2.498, 4.621, 6.143], [9.977, 4.624, 10.329], [8.121, 3.141, 8.295], [10.713, 8.23, 6.524], [1.428, 0.419, 2.167], [2.192, 5.338, 2.965], [5.548, 9.406, 8.842]], "In": [[7.156, 4.383, 0.315], [6.886, 1.321, 1.321], [6.918, 10.875, 4.055], [4.281, 3.301, 1.067], [10.102, 9.29, 3.928], [4.612, 7.344, 6.793]], "O": [[8.101, 0.363, 0.022], [5.35, 7.351, 8.944], [10.784, 8.84, 8.148], [5.96, 0.257, 8.631], [8.558, 10.324, 2.897], [4.293, 3.963, 8.746], [10.549, 0.315, 5.094], [0.62, 8.119, 10.676], [7.256, 9.035, 8.256], [0.315, 9.987, 2.17], [9.209, 4.304, 3.947], [2.659, 6.671, 9.517], [7.448, 10.506, 6.017], [7.349, 4.608, 9.162], [2.999, 10.922, 1.463], [8.962, 5.292, 0.696], [1.653, 5.2, 4.683], [5.92, 2.551, 10.867], [1.806, 10.057, 9.266], [2.196, 6.716, 1.746], [0.541, 1.774, 1.558], [9.229, 3.081, 9.85], [9.264, 3.971, 7.137], [7.625, 3.125, 2.135], [4.51, 9.638, 10.332], [2.033, 0.279, 6.381], [2.834, 6.275, 6.752], [3.382, 1.27, 8.753], [5.009, 2.603, 2.892], [0.663, 1.638, 8.469], [6.399, 7.853, 5.475], [9.217, 8.674, 5.75], [0.849, 8.706, 5.217], [4.965, 0.378, 5.153], [3.968, 3.688, 5.866], [8.704, 1.381, 7.944], [0.742, 4.4, 10.795], [7.858, 1.956, 4.536], [4.163, 9.251, 7.657], [5.134, 5.207, 0.493], [3.988, 5.815, 3.5], [10.331, 10.44, 10.251], [10.292, 5.764, 9.048], [10.217, 7.463, 2.835], [0.485, 4.597, 2.44], [0.016, 6.491, 6.653], [2.033, 0.74, 3.842], [2.638, 2.564, 10.93], [5.662, 0.052, 2.392], [5.74, 5.544, 6.862], [5.262, 8.073, 2.097], [3.663, 8.321, 5.068], [1.592, 4.136, 7.606], [0.863, 2.554, 5.451], [6.73, 4.473, 4.34], [6.407, 2.725, 7.451], [2.697, 3.839, 2.209], [8.194, 6.68, 7.046]], "Si": [[0.333, 9.297, 9.602], [7.857, 3.41, 3.766], [1.107, 0.948, 5.179]], "Zn": [[10.077, 1.363, 9.686], [7.874, 10.831, 9.04], [7.149, 5.926, 5.517], [3.15, 0.526, 10.574], [4.398, 5.719, 9.607], [3.162, 8.531, 9.405], [6.909, 6.331, 8.467], [0.018, 3.004, 7.25], [2.005, 7.219, 5.159], [0.695, 8.103, 1.725], [9.747, 5.669, 2.451], [8.955, 0.934, 6.045], [3.634, 10.068, 5.879], [4.617, 9.657, 1.347], [0.118, 3.814, 4.182], [4.087, 1.048, 3.487], [2.424, 3.157, 9.093], [9.5, 10.517, 1.175], [1.4, 6.229, 10.922], [4.789, 4.128, 4.075], [4.281, 6.538, 1.646], [6.05, 0.843, 6.746], [1.296, 6.071, 8.17], [5.062, 7.752, 3.916], [5.21, 2.005, 9.121]]}}, "structure_relaxed_by_dft": {"cubic_cell_side_angstrom": 10.896, "positions_angstrom": {"Al": [[7.644, 8.666, 6.523], [1.255, 3.296, 1.2], [9.568, 5.689, 7.402], [5.124, 3.945, 7.158], [1.941, 0.513, 8.095], [2.481, 4.604, 6.131], [9.945, 4.627, 10.289], [8.088, 3.133, 8.26], [10.705, 8.2, 6.488], [1.411, 0.415, 2.144], [2.187, 5.295, 2.949], [5.526, 9.381, 8.821]], "In": [[7.148, 4.346, 0.303], [6.873, 1.31, 1.35], [6.866, 10.824, 4.062], [4.269, 3.275, 1.047], [10.057, 9.271, 3.919], [4.594, 7.332, 6.757]], "O": [[8.099, 0.404, 0.029], [5.326, 7.353, 8.934], [10.821, 8.76, 8.121], [5.952, 0.257, 8.618], [8.496, 10.283, 2.886], [4.28, 3.948, 8.722], [10.489, 0.33, 5.049], [0.631, 8.081, 10.667], [7.24, 8.999, 8.252], [0.302, 9.949, 2.167], [9.174, 4.31, 3.956], [2.65, 6.632, 9.487], [7.405, 10.472, 6.017], [7.312, 4.602, 9.123], [2.991, 10.884, 1.472], [8.931, 5.304, 0.679], [1.642, 5.172, 4.661], [5.917, 2.53, 10.838], [1.813, 10.034, 9.265], [2.195, 6.682, 1.75], [0.498, 1.74, 1.494], [9.181, 3.087, 9.829], [9.222, 3.969, 7.103], [7.626, 3.121, 2.125], [4.475, 9.634, 10.301], [1.996, 0.28, 6.358], [2.826, 6.262, 6.72], [3.387, 1.267, 8.687], [5.011, 2.575, 2.867], [0.664, 1.636, 8.475], [6.388, 7.84, 5.453], [9.206, 8.693, 5.76], [0.868, 8.696, 5.183], [4.927, 0.383, 5.132], [3.949, 3.666, 5.857], [8.694, 1.387, 7.921], [0.745, 4.374, 10.739], [7.82, 1.946, 4.525], [4.144, 9.23, 7.624], [5.129, 5.179, 0.491], [3.965, 5.78, 3.494], [10.28, 10.379, 10.202], [10.256, 5.761, 9.005], [10.185, 7.435, 2.858], [0.48, 4.558, 2.416], [0.015, 6.458, 6.589], [2.005, 0.762, 3.813], [2.628, 2.522, 10.887], [5.635, 0.032, 2.389], [5.723, 5.542, 6.848], [5.284, 8.034, 2.071], [3.657, 8.302, 5.021], [1.572, 4.132, 7.589], [0.848, 2.559, 5.447], [6.698, 4.466, 4.32], [6.393, 2.72, 7.421], [2.682, 3.793, 2.195], [8.171, 6.69, 7.021]], "Si": [[0.35, 9.249, 9.583], [7.831, 3.402, 3.758], [1.083, 0.959, 5.156]], "Zn": [[10.054, 1.372, 9.717], [7.872, 10.8, 9.019], [7.134, 5.903, 5.502], [3.168, 0.492, 10.519], [4.397, 5.698, 9.576], [3.15, 8.484, 9.368], [6.895, 6.343, 8.459], [0.001, 2.986, 7.25], [2.008, 7.192, 5.098], [0.721, 8.069, 1.758], [9.716, 5.649, 2.434], [8.911, 0.941, 6.025], [3.588, 10.041, 5.849], [4.589, 9.613, 1.349], [0.111, 3.83, 4.19], [4.051, 1.031, 3.453], [2.408, 3.139, 9.058], [9.473, 10.489, 1.175], [1.394, 6.203, 0.001], [4.765, 4.089, 4.062], [4.288, 6.498, 1.653], [6.004, 0.842, 6.733], [1.285, 6.072, 8.142], [5.085, 7.753, 3.894], [5.196, 2.003, 9.097]]}}, "run_times": ["melt and quench on the learned potential PET-MAD-S 1.6 (with VASP's single points, to correct its pressure), 6 runs (97 to 104 atoms): 1,605 to 3,717 s each on 16 vCPUs (AMD EPYC, Intel Xeon).", "r²SCAN+rVV10 relaxation in VASP, 6 runs (97 to 104 atoms): 867 to 2,267 s each on 16 vCPUs (AMD EPYC, Intel Xeon).", "r²SCAN response to a field in VASP, 4 runs (97 to 104 atoms): 1,354 to 2,177 s each on 16 vCPUs (AMD EPYC, Intel Xeon).", "r²SCAN+rVV10 force constants in VASP, 4 runs (97 to 104 atoms): 1,262 to 1,993 s each on 16 vCPUs (AMD EPYC, Intel Xeon).", "r²SCAN+rVV10 elastic constants in VASP, 6 runs (97 to 104 atoms): 2,206 to 3,819 s each on 16 vCPUs (AMD EPYC, Intel Xeon).", "HSE06 levels in VASP, 4 runs (97 to 104 atoms): 223 to 281 s each on 16 vCPUs (AMD EPYC, Intel Xeon).", "r²SCAN optical spectrum in VASP, 4 runs (97 to 104 atoms): 1,254 to 1,785 s each on 16 vCPUs (AMD EPYC)."]}